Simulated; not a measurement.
{"formula": "Ni2SiO4", "space_group": "Pnma", "property": "band gap and magnetic moments under pressure", "method": {"name": "r²SCAN+U (U = 2.4 eV on Ni), from cells of slightly less and more volume with the shape and atoms relaxed, at 0 K", "program": "dft", "known_error": "In our tests of r²SCAN on nine mostly stiff crystals without moments, the gap's dE/d ln V was on average 1.0 eV from the measured one and its dE/dP 7 meV per GPa, though a soft crystal's error per GPa can be many times that, and those tests say nothing of a magnet's slopes."}, "notes": ["The remaining notes are on the crystal's structure and ground state.", "In our tests on oxides of divalent Mn or Ni, the gap in r²SCAN with a U was mostly too narrow, by up to 1.8 eV.", "r²SCAN+U can choose the wrong magnetic order, or give one to a crystal that really has none."], "values": {"gap_slope_with_pressure_meV_per_GPa": 9.0, "gap_slope_with_log_volume_eV": -1.43, "least_direct_gap_slope_with_log_volume_eV": -1.38, "log_moment_slope_with_log_volume": 0.05, "hydrostatic_bulk_modulus_GPa": 160}, "measured": ["The measured bulk modulus is 164.5 GPa, at room temperature, by Brillouin scattering, on a single crystal (quoted by Lin and Chen, European Journal of Mineralogy, 2011).", "Crystals usually soften as they warm, so a modulus that is measured at room temperature tends to lie below the true one at 0 K.", "Measured: bulk modulus 165 GPa (olivine, single crystal, 298 K, adiabatic)."], "structure": {"cell": {"a": 10.139, "b": 5.92, "c": 4.735}, "sites": [["Ni", "4a", 0, 0, 0], ["Ni", "4c", 0.2268, 0.25, 0.4928], ["Si", "4c", 0.4058, 0.25, 0.9267], ["O", "4c", 0.055, 0.25, 0.7171], ["O", "4c", 0.4065, 0.25, 0.2683], ["O", "8d", 0.163, 0.5301, 0.2744]], "relaxed_in": "r²SCAN+U (U = 2.4 eV on Ni)", "starting_structure": "a measured one from the Crystallography Open Database"}, "ground_state": {"method": "r²SCAN+U", "program": "dft", "energy_above_hull_meV_per_atom": 0, "band_gap_eV": 3.88, "magnetic_order": "antiferromagnetic"}, "notes_on_the_results": {"notes": ["With 2% less and more volume (steps of 0.02 in ln V), and the shape and atoms relaxed, in the same magnetic order, the pressure changes by +3.35 and −3.05 GPa, which is a bulk modulus of 160 GPa. Each 1% of volume changes a by 0.42%, b by 0.36% and c by 0.22%.", "The r²SCAN+U gap changes by +25 meV when squeezed and by −33 meV when stretched, so dE/d ln V is −1.43 eV and dE/dP is 9.0 meV per GPa.", "The least direct gap changes by +25 meV when squeezed and by −30 meV when stretched, so its dE/d ln V is −1.38 eV and its dE/dP is 8.6 meV per GPa.", "The integral of the spin density's size, which is 0.56 μB per atom, changes by −0.10% when squeezed and by +0.09% when stretched, so d ln m/d ln V is 0.05."]}, "run_times": {"this_property": ["r²SCAN+U relaxation in a fixed cell, 6 runs (56 atoms, 72 k-points, spin-polarised): from 3.0 min (2 steps) to 19 min (6 steps) on 16 vCPUs, summing to 58 min.", "r²SCAN+U single point with band energies, 3 runs (56 atoms, 72 k-points, bands at 69 k-points, spin-polarised): 7.8 to 15 min each on 16 vCPUs (AMD EPYC), summing to 31 min.", "Together these used 24 vCPU-hours."]}}